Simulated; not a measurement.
{"formula": "K2CaCdBi2", "space_group": "Ibam", "property": "electric field gradients and quadrupole couplings", "method": {"name": "r²SCAN+rVV10", "program": "dft", "known_error": "In our tests on 74 crystals, 83 quadrupole couplings of various elements lay typically 10% from the measured ones, and within 25% four times in five, though small ones can be far off."}, "notes": ["The gradients are for atoms at rest. Vzz is the tensor's principal value of largest size. A coupling is the size of eQVzz/h, for the isotope's tabulated quadrupole moment Q (Stone, IAEA, INDC(NDS)-0833, 2021, and for Bi arXiv:2503.19488). The gradients are calculated with harder PAW data than usual, which can change the gradients at elements other than Bi by about a tenth.", "Spin–orbit coupling is left out, which can move the gradients at and beside Bi. In our tests it moved some heavy elements' by next to nothing, and Bi's in Bi₂Se₃ by over half.", "The remaining notes are on the crystal's structure and ground state.", "The ground state's two gaps alone don't show whether spin–orbit coupling has inverted the bands.", "Without spin–orbit coupling, the gap in r²SCAN+rVV10 of a compound of Pb, Bi or Po can be far wider than the real one, as it is in PbTe and Bi₂Te₃.", "With spin–orbit coupling a gap in r²SCAN+rVV10 is usually too narrow, unless the bands are inverted, so it needn't be nearer the real one than the gap without."], "structure": {"cell": {"a": 7.149, "b": 16.673, "c": 7.306}, "sites": [["K", "8j", 0.2309, 0.3244, 0], ["Ca", "4a", 0, 0, 0.25], ["Cd", "4b", 0.5, 0, 0.25], ["Bi", "8j", 0.238, 0.6066, 0]], "relaxed_in": "r²SCAN+rVV10", "starting_structure": "a calculated one from the Alexandria database"}, "values": {"sites": {"K": {"Vzz_1e21_V_per_m2": -0.89, "asymmetry": 0.5, "isotope": "39K", "quadrupole_coupling_size_MHz": 1.3, "highest_NQR_line_MHz": 0.677}, "Ca": {"Vzz_1e21_V_per_m2": 1.14, "asymmetry": 0.7, "isotope": "43Ca", "quadrupole_coupling_size_MHz": 1.12, "highest_NQR_line_MHz": 0.228}, "Cd": {"Vzz_1e21_V_per_m2": -2.88, "asymmetry": 0.71}, "Bi": {"Vzz_1e21_V_per_m2": -44.1, "asymmetry": 0.66, "Vzz_axis": "at 88° to its shortest bond (to Cd)", "isotope": "209Bi", "quadrupole_coupling_size_MHz": 450, "highest_NQR_line_MHz": 72.3}}}, "ground_state": {"method": "r²SCAN+rVV10", "program": "dft", "energy_above_hull_meV_per_atom": 2, "magnetic_order": "none"}, "notes_on_the_results": {"notes": ["By Löwdin's projections, Bi's p orbital along the axis of Vzz holds 1.57 electrons, and the two across it 1.46 each on average. These counts move charge from anions to cations, so they compare only between sites with like neighbours, and to about 0.03 electron. In our tests an imbalance of under 0.2 electron followed the gradient poorly."]}, "run_times": {"this_property": ["r²SCAN+rVV10 single point with electric field gradients (12 atoms, 96 k-points, 800 eV cutoff): 2.9 min on 4 vCPUs (Intel Xeon).", "r²SCAN+rVV10 single point (12 atoms, 96 k-points): 91 s on 4 vCPUs (Intel Xeon).", "Together these used 17 vCPU-minutes."]}}